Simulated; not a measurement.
{"formula": "Er5C2Br9", "space_group": "P2_1/c", "property": "electric field gradients and quadrupole couplings", "method": {"name": "r²SCAN+rVV10", "program": "our DFT code", "known_error": "In our tests on 74 crystals, 83 quadrupole couplings of various elements lay typically 10% from the measured ones, and within 25% four times in five, though small ones can be far off."}, "notes": ["The gradients are for atoms at rest. Vzz is the tensor's principal value of largest size. A coupling is the size of eQVzz/h, for the isotope's tabulated quadrupole moment Q (Stone, IAEA, INDC(NDS)-0833, 2021). A site's number counts its element's sites in the structure's order.", "Any hyperfine field from the 4f moments of Er is left out.", "The remaining notes are on the crystal's structure and ground state.", "Er is calculated as trivalent, with its 4f electrons held in the core, so their moment and levels are left out. Its PAW file is pslibrary's, regenerated with an added f projector that was set by agreement with VASP."], "caution": "Some of these results are doubtful; see the notes after them.", "values": {"sites": {"Er1": {"Vzz_1e21_V_per_m2": null}, "Er2": {"Vzz_1e21_V_per_m2": null}, "Er3": {"Vzz_1e21_V_per_m2": null}, "Er4": {"Vzz_1e21_V_per_m2": null}, "Er5": {"Vzz_1e21_V_per_m2": null}, "C1": {"Vzz_1e21_V_per_m2": -1.4, "asymmetry": 0.17}, "C2": {"Vzz_1e21_V_per_m2": -1.42, "asymmetry": 0.17}, "Br1": {"Vzz_1e21_V_per_m2": 4.65, "asymmetry": 0.4, "Vzz_axis": "towards a neighbouring Er", "isotope": "79Br", "quadrupole_coupling_size_MHz": 34.7, "highest_NQR_line_MHz": 17.8}, "Br2": {"Vzz_1e21_V_per_m2": -9.05, "asymmetry": 0.5, "Vzz_axis": "at 88° to its shortest bond (to Er)", "isotope": "79Br", "quadrupole_coupling_size_MHz": 67.6, "highest_NQR_line_MHz": 35.2}, "Br3": {"Vzz_1e21_V_per_m2": -13.0, "asymmetry": 0.65, "Vzz_axis": "at 88° to its shortest bond (to Er)", "isotope": "79Br", "quadrupole_coupling_size_MHz": 96.9, "highest_NQR_line_MHz": 51.7}, "Br4": {"Vzz_1e21_V_per_m2": -10.1, "asymmetry": 0.84, "Vzz_axis": "at 86° to its shortest bond (to Er)", "isotope": "79Br", "quadrupole_coupling_size_MHz": 75.5, "highest_NQR_line_MHz": 41.9}, "Br5": {"Vzz_1e21_V_per_m2": -14.6, "asymmetry": 0.93, "Vzz_axis": "at 88° to its shortest bond (to Er)", "isotope": "79Br", "quadrupole_coupling_size_MHz": 109, "highest_NQR_line_MHz": 61.7}, "Br6": {"Vzz_1e21_V_per_m2": 0.88, "asymmetry": 0.36, "Vzz_axis": "at 60° to its shortest bond (to Er)", "isotope": "79Br", "quadrupole_coupling_size_MHz": 6.6, "highest_NQR_line_MHz": 3.37}, "Br7": {"Vzz_1e21_V_per_m2": -13.1, "asymmetry": 0.78, "Vzz_axis": "at 86° to its shortest bond (to Er)", "isotope": "79Br", "quadrupole_coupling_size_MHz": 98.1, "highest_NQR_line_MHz": 53.7}, "Br8": {"Vzz_1e21_V_per_m2": -9.91, "asymmetry": 0.85, "Vzz_axis": "at 88° to its shortest bond (to Er)", "isotope": "79Br", "quadrupole_coupling_size_MHz": 74.0, "highest_NQR_line_MHz": 41.2}, "Br9": {"Vzz_1e21_V_per_m2": -8.99, "asymmetry": 0.51, "Vzz_axis": "at 89° to its shortest bond (to Er)", "isotope": "79Br", "quadrupole_coupling_size_MHz": 67.1, "highest_NQR_line_MHz": 35.0}}}, "structure": {"cell": {"a": 9.664, "b": 16.108, "c": 13.1, "beta": 121.3}, "sites": [["Er", "4e", 0.0018, 0.0565, 0.2628], ["Er", "4e", 0.0107, 0.6623, 0.7217], ["Er", "4e", 0.1647, 0.042, 0.0361], ["Er", "4e", 0.2192, 0.6864, 0.5539], ["Er", "4e", 0.3628, 0.5576, 0.8123], ["C", "4e", 0.072, 0.5294, 0.6697], ["C", "4e", 0.129, 0.589, 0.6182], ["Br", "4e", 0.086, 0.1993, 0.1712], ["Br", "4e", 0.0953, 0.0682, 0.6503], ["Br", "4e", 0.1016, 0.6911, 0.1406], ["Br", "4e", 0.2897, 0.1765, 0.9688], ["Br", "4e", 0.3092, 0.6827, 0.94], ["Br", "4e", 0.3116, 0.5676, 0.4429], ["Br", "4e", 0.317, 0.059, 0.4607], ["Br", "4e", 0.4775, 0.0659, 0.2397], ["Br", "4e", 0.484, 0.1821, 0.7457]], "relaxed_in": "r²SCAN+rVV10", "starting_structure": "a measured one from the Crystallography Open Database"}, "ground_state": {"method": "r²SCAN+rVV10", "program": "our DFT code", "energy_above_hull_meV_per_atom": 0, "magnetic_order_without_4f_moments": "none"}, "notes_on_the_results": {"notes": ["In 10²¹ V/m², Vzz comes out as −17.0 (asymmetry 0.36) at Er1, −3.96 (asymmetry 0.43) at Er2, +16.7 (asymmetry 0.64) at Er3, −15.3 (asymmetry 0.42) at Er4 and −5.77 (asymmetry 0.98) at Er5. That isn't given as a value, since the 4f electrons are frozen as a round shell, which leaves out their own gradient.", "By Löwdin's projections, Br3's p orbital along the axis of Vzz holds 1.87 electrons, and the two across it 1.76 each on average; Br5's p orbital along the axis of Vzz holds 1.88 electrons, and the two across it 1.75 each on average; Br7's p orbital along the axis of Vzz holds 1.87 electrons, and the two across it 1.75 each on average. These counts move charge from anions to cations, so they compare only between sites with like neighbours, and to about 0.03 electron. In our tests an imbalance of under 0.2 electron followed the gradient poorly.", "Where the asymmetry is near 1, Vzz's sign and axis say little.", "The remaining notes are on the crystal's structure and ground state.", "At its size, the gap in r²SCAN+rVV10 is typically 20 to 40% too narrow, by our tests, and can be under half the real one."]}, "run_times": {"this_property": ["Our DFT code, r²SCAN+rVV10 single point with electric field gradients (64 atoms, 24 k-points): 81 s on 16 vCPUs (AMD EPYC).", "Our DFT code, r²SCAN+rVV10 single point (64 atoms, 24 k-points): 2.2 min on 16 vCPUs (AMD EPYC).", "Together these used 57 vCPU-minutes."]}}